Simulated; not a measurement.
{"series": "recombinative desorption, as the reaction changes (crystal: Si; face: (001)-2×1; cover of the other sites: H; site: neighbouring atoms of two dimers in one row; a guest atom: with one P atom just under the site)", "what_changes": "the reaction", "about": "These values are gathered from the members' own records, and the series may have further members that aren't given here. A pair of members is compared in the methods that have both. The methods disagree on it if two put it in opposite orders, each by more than any stated margin, and it's otherwise too close to tell if one is within that margin. Signs are counted likewise. A percentage is null where the mean size is within the margin. Agreement between methods doesn't show that they're right.", "quantities": [{"quantity": "the barrier from the lowest earlier minimum on the surface to the saddle, in eV", "methods_and_checks": ["Plane-wave PAW DFT on slabs in the DFT code, with no zero-point terms. A learned potential proposed the structures, r²SCAN+rVV10 converged them, and any other method is a single point on those. This sort of step missed our check against measurements. Against 6 measured barriers to the desorption of H₂ from Si, Ge and diamond, and of HCl and HBr from Ge, with zero-point terms added and the lowest of our mechanisms for each, r²SCAN+rVV10 was off by 0.33 eV on average (15% of their mean size), and too high in 4. On the same structures the error was 0.34 eV (15%) in HSE06-D3(BJ), 0.43 eV (19%) in rev-vdW-DF2, 0.49 eV (21%) in RPBE. Of 8 differences over 0.3 eV between those cases, r²SCAN+rVV10 had the right sign in 8, and was off by 0.63 eV (39%) on average. Most of the references rest on desorption peaks with an assumed prefactor, and are uncertain by about 15%. The largest misses, on diamond, are each for one mechanism. RPBE has no dispersion term, so can put a state that dispersion binds, as it does a large adsorbed molecule, far too high. The methods' agreement is therefore also counted without it."], "members": [{"member": "Cl* + H* → HCl(g), at neighbouring atoms of two dimers in one row (Si–Cl and Si–H)", "note": "The program warned of one of its states in HSE06-D3(BJ).", "r²SCAN+rVV10": 2.04, "HSE06-D3(BJ)": 2.0, "rev-vdW-DF2": 1.86, "RPBE": 1.69}, {"member": "H* + H* → H₂(g), at neighbouring atoms of two dimers in one row (Si–H and Si–H)", "note": "The program warned of one of its states in HSE06-D3(BJ).", "r²SCAN+rVV10": 1.71, "HSE06-D3(BJ)": 1.79, "rev-vdW-DF2": 1.55, "RPBE": 1.5}], "agreement": {"margin": 0.03, "all methods but RPBE": {"on_each_member's_sign": {"agree": 2, "disagree": 0}, "on_each_pair's_order": {"agree": 1, "disagree": 0}}, "all methods": {"on_each_member's_sign": {"agree": 2, "disagree": 0}, "on_each_pair's_order": {"agree": 1, "disagree": 0}}, "HSE06-D3(BJ) against r²SCAN+rVV10": {"on_each_member's_sign": {"agree": 2, "disagree": 0}, "on_each_pair's_order": {"agree": 1, "disagree": 0}, "mean_difference": 0.02, "mean_absolute_difference_as_percent_of_the_mean_size": 3.2, "mean_absolute_difference_in_changes_between_members_as_percent_of_their_mean_size": 36.4}, "rev-vdW-DF2 against r²SCAN+rVV10": {"on_each_member's_sign": {"agree": 2, "disagree": 0}, "on_each_pair's_order": {"agree": 1, "disagree": 0}, "mean_difference": -0.17, "mean_absolute_difference_as_percent_of_the_mean_size": 9.1, "mean_absolute_difference_in_changes_between_members_as_percent_of_their_mean_size": 6.1}, "RPBE against r²SCAN+rVV10": {"on_each_member's_sign": {"agree": 2, "disagree": 0}, "on_each_pair's_order": {"agree": 1, "disagree": 0}, "mean_difference": -0.28, "mean_absolute_difference_as_percent_of_the_mean_size": 14.9, "mean_absolute_difference_in_changes_between_members_as_percent_of_their_mean_size": 42.4}}}, {"quantity": "the largest rise on the whole way from the reactants to the products, any desorption included, in eV", "methods_and_checks": ["Plane-wave PAW DFT on slabs in the DFT code, with no zero-point terms. A learned potential proposed the structures, r²SCAN+rVV10 converged them, and any other method is a single point on those. This sort of step missed our check against measurements. Against 6 measured barriers to the desorption of H₂ from Si, Ge and diamond, and of HCl and HBr from Ge, with zero-point terms added and the lowest of our mechanisms for each, r²SCAN+rVV10 was off by 0.33 eV on average (15% of their mean size), and too high in 4. On the same structures the error was 0.34 eV (15%) in HSE06-D3(BJ), 0.43 eV (19%) in rev-vdW-DF2, 0.49 eV (21%) in RPBE. Of 8 differences over 0.3 eV between those cases, r²SCAN+rVV10 had the right sign in 8, and was off by 0.63 eV (39%) on average. Most of the references rest on desorption peaks with an assumed prefactor, and are uncertain by about 15%. The largest misses, on diamond, are each for one mechanism. RPBE has no dispersion term, so can put a state that dispersion binds, as it does a large adsorbed molecule, far too high. The methods' agreement is therefore also counted without it."], "members": [{"member": "Cl* + H* → HCl(g), at neighbouring atoms of two dimers in one row (Si–Cl and Si–H)", "note": "The program warned of one of its states in HSE06-D3(BJ).", "r²SCAN+rVV10": 2.18, "HSE06-D3(BJ)": 2.13, "rev-vdW-DF2": 2.0, "RPBE": 1.75}, {"member": "H* + H* → H₂(g), at neighbouring atoms of two dimers in one row (Si–H and Si–H)", "note": "The program warned of one of its states in HSE06-D3(BJ).", "r²SCAN+rVV10": 1.71, "HSE06-D3(BJ)": 1.79, "rev-vdW-DF2": 1.55, "RPBE": 1.5}], "agreement": {"margin": 0.03, "all methods but RPBE": {"on_each_member's_sign": {"agree": 2, "disagree": 0}, "on_each_pair's_order": {"agree": 1, "disagree": 0}}, "all methods": {"on_each_member's_sign": {"agree": 2, "disagree": 0}, "on_each_pair's_order": {"agree": 1, "disagree": 0}}, "HSE06-D3(BJ) against r²SCAN+rVV10": {"on_each_member's_sign": {"agree": 2, "disagree": 0}, "on_each_pair's_order": {"agree": 1, "disagree": 0}, "mean_difference": 0.015, "mean_absolute_difference_as_percent_of_the_mean_size": 3.3, "mean_absolute_difference_in_changes_between_members_as_percent_of_their_mean_size": 27.7}, "rev-vdW-DF2 against r²SCAN+rVV10": {"on_each_member's_sign": {"agree": 2, "disagree": 0}, "on_each_pair's_order": {"agree": 1, "disagree": 0}, "mean_difference": -0.17, "mean_absolute_difference_as_percent_of_the_mean_size": 8.7, "mean_absolute_difference_in_changes_between_members_as_percent_of_their_mean_size": 4.3}, "RPBE against r²SCAN+rVV10": {"on_each_member's_sign": {"agree": 2, "disagree": 0}, "on_each_pair's_order": {"agree": 1, "disagree": 0}, "mean_difference": -0.32, "mean_absolute_difference_as_percent_of_the_mean_size": 16.5, "mean_absolute_difference_in_changes_between_members_as_percent_of_their_mean_size": 46.8}}}, {"quantity": "the reaction energy, in eV", "methods_and_checks": ["Plane-wave PAW DFT on slabs in the DFT code, with no zero-point terms. A learned potential proposed the structures, r²SCAN+rVV10 converged them, and any other method is a single point on those. This sort of step missed our check against measurements. Against 6 measured barriers to the desorption of H₂ from Si, Ge and diamond, and of HCl and HBr from Ge, with zero-point terms added and the lowest of our mechanisms for each, r²SCAN+rVV10 was off by 0.33 eV on average (15% of their mean size), and too high in 4. On the same structures the error was 0.34 eV (15%) in HSE06-D3(BJ), 0.43 eV (19%) in rev-vdW-DF2, 0.49 eV (21%) in RPBE. Of 8 differences over 0.3 eV between those cases, r²SCAN+rVV10 had the right sign in 8, and was off by 0.63 eV (39%) on average. Most of the references rest on desorption peaks with an assumed prefactor, and are uncertain by about 15%. The largest misses, on diamond, are each for one mechanism. RPBE has no dispersion term, so can put a state that dispersion binds, as it does a large adsorbed molecule, far too high. The methods' agreement is therefore also counted without it."], "members": [{"member": "Cl* + H* → HCl(g), at neighbouring atoms of two dimers in one row (Si–Cl and Si–H)", "note": "The program warned of one of its states in HSE06-D3(BJ).", "r²SCAN+rVV10": 2.18, "HSE06-D3(BJ)": 2.13, "rev-vdW-DF2": 2.0, "RPBE": 1.59}, {"member": "H* + H* → H₂(g), at neighbouring atoms of two dimers in one row (Si–H and Si–H)", "note": "The program warned of one of its states in HSE06-D3(BJ).", "r²SCAN+rVV10": 1.29, "HSE06-D3(BJ)": 1.27, "rev-vdW-DF2": 1.12, "RPBE": 0.93}], "agreement": {"margin": 0.03, "all methods but RPBE": {"on_each_member's_sign": {"agree": 2, "disagree": 0}, "on_each_pair's_order": {"agree": 1, "disagree": 0}}, "all methods": {"on_each_member's_sign": {"agree": 2, "disagree": 0}, "on_each_pair's_order": {"agree": 1, "disagree": 0}}, "HSE06-D3(BJ) against r²SCAN+rVV10": {"on_each_member's_sign": {"agree": 2, "disagree": 0}, "on_each_pair's_order": {"agree": 1, "disagree": 0}, "mean_difference": -0.035, "mean_absolute_difference_as_percent_of_the_mean_size": 2.0, "mean_absolute_difference_in_changes_between_members_as_percent_of_their_mean_size": 3.4}, "rev-vdW-DF2 against r²SCAN+rVV10": {"on_each_member's_sign": {"agree": 2, "disagree": 0}, "on_each_pair's_order": {"agree": 1, "disagree": 0}, "mean_difference": -0.175, "mean_absolute_difference_as_percent_of_the_mean_size": 10.1, "mean_absolute_difference_in_changes_between_members_as_percent_of_their_mean_size": 1.1}, "RPBE against r²SCAN+rVV10": {"on_each_member's_sign": {"agree": 2, "disagree": 0}, "on_each_pair's_order": {"agree": 1, "disagree": 0}, "mean_difference": -0.475, "mean_absolute_difference_as_percent_of_the_mean_size": 27.4, "mean_absolute_difference_in_changes_between_members_as_percent_of_their_mean_size": 25.8}}}]}